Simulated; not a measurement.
{"formula": "La2Be2SiO7", "space_group": "P-42_1m", "property": "refractive index and optical absorption", "method": {"name": "r²SCAN by independent particles, moved to HSE06's gap, without excitons, local fields, phonons or spin–orbit coupling", "program": "dft", "known_error": "In our tests on 54 crystals with direct gaps over 1.2 eV, it missed the refractive index measured below the gap by 3% on average, while Abbe numbers were about a quarter too high, and absorption near the edge was often only half the measured."}, "notes": ["r²SCAN misplaces the f levels of La, so the transitions from or to them are unreliable.", "The onsets share the error of HSE06's gap. In our tests on 19 crystals other than halides to which it gave over 6 eV, HSE06 missed the measured gap, mostly an edge of absorption, by 0.65 eV on average, and was usually too narrow.", "The remaining notes are on the crystal's structure and ground state.", "The gap in r²SCAN is typically 20 to 30% too narrow, by our tests."], "values": {"refractive_index_at_long_wavelengths": 1.83, "electronic_permittivity": 3.34, "refractive_index_at_589_nm": 1.85, "refractive_index_at_589_nm_by_polarisation": {"across c": 1.86, "along c": 1.83}, "birefringence_at_long_wavelengths": 0.028, "birefringence_at_589_nm": 0.03, "abbe_number": 58, "onset_of_direct_absorption_at_1_per_μm_eV": 6.66, "onset_above_band_gap_eV": 0.09, "onset_of_direct_absorption_at_10_per_μm_eV": 7.02, "direct_absorption_at_589_nm_per_μm": 0, "efficiency_of_an_ideal_solar_cell_0.5_μm_thick_by_direct_absorption_percent": 0.0}, "structure": {"cell": {"a": 7.569, "c": 4.941}, "sites": [["La", "4e", 0.162, 0.662, 0.4965], ["Be", "4e", 0.3658, 0.8658, 0.0333], ["Si", "2a", 0, 0, 0], ["O", "2c", 0, 0.5, 0.8367], ["O", "4e", 0.359, 0.859, 0.7137], ["O", "8f", 0.0754, 0.1645, 0.8164]], "relaxed_in": "r²SCAN", "starting_structure": "a guess, made by putting other elements into another crystal's structure, and relaxing or resizing it with learned potentials"}, "ground_state": {"method": "r²SCAN", "program": "dft", "energy_above_hull_meV_per_atom": 0, "magnetic_order": "none"}, "notes_on_the_results": {"notes": ["Every transition is moved up by 1.12 eV, which makes the least direct gap 6.57 eV, as in HSE06. That is also its band gap.", "The transition across r²SCAN's least direct gap, at Γ, is forbidden or nearly so: its Kane energy 2|p|²/m is under 0.01 eV. The first transition at that point whose mean Kane energy is 1 eV or more lies 0.36 eV higher.", "The polarisations' onsets lie close together: their spread, from where one reaches 1 per μm to where all do, is 0.01 eV.", "Up to 14 eV, the mean ε₂, smoothed by 0.1 eV, has a peak of 6.3 at 10.8 eV."]}, "run_times": {"this_property": ["HSE06 single point with band energies (24 atoms, 16 k-points, bands at 2 k-points): 22 s on 16 vCPUs (Intel Xeon).", "r²SCAN single point with independent-particle optics (24 atoms, 54 k-points, 185 bands, k·p interpolation between the k-points): 2.1 min on 4 vCPUs (Intel Xeon).", "r²SCAN single point with independent-particle optics (24 atoms, 54 k-points, 1 k-point for the optics, 91 empty bands): 60 s on 4 vCPUs (Intel Xeon).", "Together these used 18 vCPU-minutes."]}}